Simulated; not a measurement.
{"formula": "BaMnF5", "space_group": "C2/c", "property": "electric field gradients and quadrupole couplings", "method": {"name": "r²SCAN+U (U = 1.7 eV on Mn)", "program": "dft", "known_error": "In our tests on 74 crystals, none a known magnet or with a U, 83 quadrupole couplings lay typically 10% from the measured ones, but small ones can be far off, and in four salts with nearly degenerate d orbitals Fe's Mössbauer splittings were mostly 1.6 to 3 times too large."}, "notes": ["The gradients are for atoms at rest. Vzz is the tensor's principal value of largest size. A coupling is the size of eQVzz/h, for the isotope's tabulated quadrupole moment Q (Stone, IAEA, INDC(NDS)-0833, 2021). A site's number counts its element's sites in the structure's order.", "The gradients are those of the magnetic state, whose order, uneven filling of the orbitals or slight distortion can give a site a gradient or an asymmetry that the structure's symmetry forbids. Where it makes a site's atoms differ, the largest is given. An NQR line leaves out the hyperfine field of that order, which would split it.", "The remaining notes are on the crystal's structure and ground state.", "In our tests on five chlorides and bromides, the gap in r²SCAN with a U was up to 1.5 eV too narrow. We have tested no fluoride, whose gap may be several eV too narrow.", "r²SCAN+U can choose the wrong magnetic order, or give one to a crystal that really has none."], "caution": "Some of these results are doubtful; see the notes after them.", "structure": {"cell": {"a": 9.001, "b": 5.672, "c": 8.821, "beta": 116.74}, "sites": [["Ba", "4e", 0, 0.5036, 0.25], ["Mn", "4a", 0, 0, 0], ["F", "4e", 0, 0.0144, 0.25], ["F", "8f", 0.1237, 0.2771, 1.0528], ["F", "8f", 0.1842, 0.1865, 0.6031]], "relaxed_in": "r²SCAN+U (U = 1.7 eV on Mn)", "starting_structure": "a guess, made by putting other elements into another crystal's structure, and relaxing or resizing it with learned potentials"}, "values": {"sites": {"Ba": {"Vzz_1e21_V_per_m2": 2.05, "asymmetry": 0.23, "isotope": "137Ba", "quadrupole_coupling_size_MHz": 11.7, "highest_NQR_line_MHz": 5.89}, "Mn": {"Vzz_1e21_V_per_m2": -2.36, "asymmetry": 0.89, "Vzz_axis": "along c", "isotope": "55Mn", "quadrupole_coupling_size_MHz": 18.9, "highest_NQR_line_MHz": 5.08}, "F1": {"Vzz_1e21_V_per_m2": 7.2, "asymmetry": 0.71}, "F2": {"Vzz_1e21_V_per_m2": 8.49, "asymmetry": 0.17}, "F3": {"Vzz_1e21_V_per_m2": 9.42, "asymmetry": 0.22}}}, "ground_state": {"method": "r²SCAN+U", "program": "dft", "energy_above_hull_meV_per_atom": 31, "magnetic_order": "antiferromagnetic"}, "notes_on_the_results": {"notes": ["By Löwdin's projections, Mn's d orbitals hold 4.90 electrons, and dxy + dx²−y² − (dxz + dyz)/2 − dz² is −0.48, with z along the axis of Vzz. These counts move charge from anions to cations, so they compare only between sites with like neighbours, and to about 0.03 electron. A positive imbalance makes Vzz more positive, but uneven p orbitals, which aren't counted, often outweigh it.", "Where the asymmetry is near 1, Vzz's sign and axis say little.", "The remaining notes are on the crystal's structure and ground state.", "The crystal's relaxation moved far from the starting structure.", "The crystal lies 31 meV per atom above another structure of this formula, a measured one (COD 1535657) in space group P2_12_12_1.", "The electrons with a U may settle in several states, and this is the lowest that a search found in this cell."]}, "run_times": {"this_property": ["r²SCAN+U single point with electric field gradients (14 atoms, 192 k-points, spin-polarised): 51 s on 16 vCPUs (Intel Xeon).", "r²SCAN+U single point (14 atoms, 192 k-points, spin-polarised): 76 s on 16 vCPUs (Intel Xeon).", "Together these used 34 vCPU-minutes."]}}